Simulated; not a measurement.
{"formula": "Ca4PdAg3", "space_group": "P4/mmm", "property": "orbital make-up of the electronic states", "method": {"name": "r²SCAN, with Löwdin's projections of the states", "program": "our DFT code", "known_error": "In our tests on 61 crystals, our DFT code and VASP agreed within 0.05 eV on a centre and 1 point on a share nine times in ten, but another choice of orbitals often changes a share by 10 to 60% of itself, and typically moves a centre by 0.1 eV, or by 0.3 for an early metal's d and 0.7 for a metal's p."}, "notes": ["Our DFT code projects the states on free atoms' orbitals, made orthogonal by Löwdin's method, and our own script averages over energy, so counts and shares are approximate.", "A shell's centre is the mean energy of the middle 80% of its filled states, over all its element's atoms, and its marks are the means around their 10% and 90% points. Its count includes its share of the bonds, so a formally empty shell has one too.", "Energies are from the Fermi level, and states are counted down to −12 eV. A shell may have gaps between its marks, so its centre is a mean and needn't be a level. Weight in a distant band can pull a mark far out, and the centre too.", "Densities of states are of both spins, and are converged to about 5%, except beside narrow peaks and in dips. Those at the Fermi level are averaged over about 0.1 eV, so beside a steep edge they take in its tail.", "The empty d shell of Ca is projected on for the shares, and not for the counts.", "The d shell of Ca is wide enough to take in part of the neighbours' states, so its weight at the Fermi level can be too high."], "caution": "Some of these results are doubtful; see the notes after them.", "structure": {"cell": {"a": 3.639, "c": 14.572}, "sites": [["Ca", "2g", 0, 0, 0.1151], ["Ca", "2g", 0, 0, 0.3718], ["Pd", "1c", 0.5, 0.5, 0], ["Ag", "1d", 0.5, 0.5, 0.5], ["Ag", "2h", 0.5, 0.5, 0.243]], "relaxed_in": "r²SCAN", "starting_structure": "a calculated one from the Alexandria database"}, "values": {"filled_shells": {"Pd 4d": {"electrons_per_atom": 9.7, "centre_eV": -2.81, "lower_mark_eV": -3.3, "upper_mark_eV": -2.2}, "Ag 4d": {"electrons_per_atom": 9.9, "centre_eV": -5.08, "lower_mark_eV": -5.3, "upper_mark_eV": -4.7}}, "states_at_the_fermi_level_per_eV_per_atom": 0.58, "mean_states_per_eV_per_atom_in_ranges_from_the_fermi_level": {"−1.5 to 0 eV": 0.33, "−0.3 to 0 eV": 0.48, "0 to 0.3 eV": 0.6, "0 to 1.5 eV": 0.6}, "shares_at_the_fermi_level_percent": {"Ca 3d": 55, "Ag 4d": 2, "Pd 4d": 2, "the rest": 42}, "states_at_the_fermi_level_per_eV_per_atom_of_its_element": {"Ca 3d": 0.64, "Pd 4d": 0.073, "Ag 4d": 0.027}}, "ground_state": {"method": "r²SCAN", "program": "our DFT code", "energy_above_hull_meV_per_atom": 28, "magnetic_order": "none"}, "notes_on_the_results": {"notes": ["Within 1.5 eV of the Fermi level the density of states, per eV and atom and averaged over about 0.1 eV, is highest (0.76) at +0.35 eV. Within 1.5 eV of the Fermi level it is lowest (0.24) at −1.05 eV.", "The rest of the states lies in shells that aren't named, such as most elements' outer s, or in no orbital, as between the atoms. At the Fermi level it is so large that the named shells are a poor description. Most metals' empty p shells aren't projected on, so their neighbours' counts and shares take in part of that weight.", "The remaining notes are on the crystal's structure and ground state.", "Another structure of this formula, one from Alexandria in space group Pmm2, lies 24 meV per atom below the crystal."]}, "run_times": {"this_property": ["Our DFT code, r²SCAN single point with density of states, 2 runs (8 atoms, 300 k-points, 1,620-point k-mesh for the density of states): 21 to 27 s each on 16 vCPUs (Intel Xeon).", "Of these, the runs added for the analysis of the shells (methods run: r²SCAN) used 7.2 vCPU-minutes.", "Of these, the runs added for the analysis of the Fermi level (methods run: r²SCAN) used 5.6 vCPU-minutes.", "A calculation may also rest on runs that weren't added for it."]}}